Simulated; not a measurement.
{"formula": "YNiGe3", "space_group": "Cmmm", "property": "relaxed structure and ground state", "method": {"name": "LAK", "program": "VASP 6.6.1", "in_general": "The crystal is relaxed with density functional theory in VASP, a plane-wave PAW code, using LAK, a meta-GGA functional, with spin. DFT starts from a learned potential's guess (PET-MAD or PET-OMat) where that lies near the starting structure, and from the starting structure too where the guess goes far. A few collinear magnetic orders are tried wherever a moment survives, and the relaxation keeps the starting symmetry unless such an order lowers it. All this is at 0 K, for perfectly ordered crystals, without zero-point energy, spin–orbit coupling, a Hubbard U or long-range dispersion forces. VASP gives the energies, forces and stresses, and our own optimiser moves the atoms and the cell, with the stress corrected for the finite cutoff."}, "structure": {"cell": {"a": 4.134, "b": 21.754, "c": 4.14}, "sites": [["Y", "4i", 0, 0.1692, 0], ["Ni", "4j", 0, 0.3899, 0.5], ["Ge", "4i", 0, 0.4425, 0], ["Ge", "4j", 0, 0.0577, 0.5], ["Ge", "4j", 0, 0.2834, 0.5]], "relaxed_in": "LAK", "starting_structure": "a calculated one from the Materials Project", "before_relaxation": {"space_group": "Cmmm", "cell": {"a": 4.066, "b": 21.508, "c": 4.088}, "sites": [["Y", "4i", 0, 0.1687, 0], ["Ni", "4j", 0, 0.39, 0.5], ["Ge", "4i", 0, 0.4427, 0], ["Ge", "4j", 0, 0.0573, 0.5], ["Ge", "4j", 0, 0.2839, 0.5]]}}, "values": {"volume_Å3_per_atom": 18.61, "density_g_per_cm3": 6.52, "formation_energy_eV_per_atom": -0.471, "band_gap_eV": 0.0, "magnetic_order": "none"}, "notes_on_the_results": {"notes": ["Relaxed YNiGe₃: space group Cmmm, 10 atoms in the primitive cell, 18.61 Å³ per atom, 6.52 g/cm³", "Neighbours: Y has 10 Ge (4 at 3.10, 4 at 3.19 and 2 at 3.23 Å) and 4 Ni at 3.20 Å. Ni has 5 Ge (1 at 2.32 and 4 at 2.36 Å) and 4 Y at 3.20 Å. Ge1 has 2 Ni at 2.36 Å, 1 Ge at 2.50 Å and 2 Y at 3.19 Å [4 more Ge at 2.93 Å]. Ge2 has 2 Ni at 2.36 Å, 1 Ge at 2.51 Å and 2 Y at 3.19 Å [4 more Ge at 2.93 Å]. Ge3 has 1 Ni at 2.32 Å, 2 Ge at 2.53 Å and 6 Y (4 at 3.10 and 2 at 3.23 Å).", "Formation energy: −0.471 eV per atom, from hcp Y (space group P6_3/mmc, ferromagnetic in LAK, unlike the real metal), ferromagnetic fcc Ni (space group Fm-3m) and Ge (space group Fd-3m).", "Magnetism: no moments. No lower state came from starting with parallel spins.", "Band gap (LAK): none, so it is a metal. The density of states at the Fermi level, averaged over about 0.1 eV, is 0.26 per eV per atom."]}, "run_times": {"this_calculation": ["VASP, LAK single point, 3 runs (10 atoms, light settings): from 9.9 min (160 k-points) to 26 min (160 k-points, spin-polarised) on 4 vCPUs (AMD EPYC), summing to 49 min.", "VASP, LAK single point (10 atoms, 240 k-points): 6.8 min on 16 vCPUs (AMD EPYC).", "The learned potential PET-OMat, finite-difference Hessian to precondition DFT's relaxation (10 atoms): 13 s on 4 vCPUs (AMD EPYC).", "VASP, LAK relaxation (10 atoms, 100 k-points, 8 steps): 17 min on 16 vCPUs (AMD EPYC).", "VASP, LAK single point with band energies (10 atoms, 240 k-points, bands at 125 k-points): 13 min on 16 vCPUs (AMD EPYC).", "Together these used 13 vCPU-hours."]}}